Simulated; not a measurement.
{"formula": "K2SnSi6O15", "space_group": "P-1", "property": "electric field gradients and quadrupole couplings", "method": {"name": "r²SCAN", "program": "dft", "known_error": "In our tests on 74 crystals, 83 quadrupole couplings of various elements lay typically 10% from the measured ones, and within 25% four times in five, though small ones can be far off."}, "notes": ["The gradients are for atoms at rest. Vzz is the tensor's principal value of largest size. A coupling is the size of eQVzz/h, for the isotope's tabulated quadrupole moment Q (Stone, IAEA, INDC(NDS)-0833, 2021). A site's number counts its element's sites in the structure's order.", "Spin–orbit coupling is left out, which can move the gradients at and beside Sn. In our tests it moved some heavy elements' by next to nothing, and Bi's in Bi₂Se₃ by over half.", "The remaining notes are on the crystal's structure and ground state.", "The gap in r²SCAN is typically 20 to 30% too narrow, by our tests."], "caution": "Some of these results are doubtful; see the notes after them.", "values": {"sites": {"K": {"Vzz_1e21_V_per_m2": -1.29, "asymmetry": 0.9, "Vzz_axis": "at 19° to its shortest bond (to O)", "isotope": "39K", "quadrupole_coupling_size_MHz": 1.88, "highest_NQR_line_MHz": 1.06}, "Sn": {"Vzz_1e21_V_per_m2": 2.69, "asymmetry": 0.04}, "Si1": {"Vzz_1e21_V_per_m2": -2.81, "asymmetry": 0.27}, "Si2": {"Vzz_1e21_V_per_m2": -2.09, "asymmetry": 0.22}, "Si3": {"Vzz_1e21_V_per_m2": -2.83, "asymmetry": 0.15}, "O1": {"Vzz_1e21_V_per_m2": 9.85, "asymmetry": 0.09, "isotope": "17O", "quadrupole_coupling_size_MHz": 6.09, "highest_NQR_line_MHz": 1.83}, "O2": {"Vzz_1e21_V_per_m2": 8.25, "asymmetry": 0.28, "isotope": "17O", "quadrupole_coupling_size_MHz": 5.11, "highest_NQR_line_MHz": 1.51}, "O3": {"Vzz_1e21_V_per_m2": 7.49, "asymmetry": 0.5, "isotope": "17O", "quadrupole_coupling_size_MHz": 4.64, "highest_NQR_line_MHz": 1.33}, "O4": {"Vzz_1e21_V_per_m2": 7.7, "asymmetry": 0.51, "isotope": "17O", "quadrupole_coupling_size_MHz": 4.76, "highest_NQR_line_MHz": 1.36}, "O5": {"Vzz_1e21_V_per_m2": 8.66, "asymmetry": 0.3, "isotope": "17O", "quadrupole_coupling_size_MHz": 5.36, "highest_NQR_line_MHz": 1.58}, "O6": {"Vzz_1e21_V_per_m2": 7.19, "asymmetry": 0.58, "isotope": "17O", "quadrupole_coupling_size_MHz": 4.45, "highest_NQR_line_MHz": 1.26}, "O7": {"Vzz_1e21_V_per_m2": 8.97, "asymmetry": 0.13, "isotope": "17O", "quadrupole_coupling_size_MHz": 5.55, "highest_NQR_line_MHz": 1.66}, "O8": {"Vzz_1e21_V_per_m2": 7.8, "asymmetry": 0.39, "isotope": "17O", "quadrupole_coupling_size_MHz": 4.83, "highest_NQR_line_MHz": 1.41}}}, "structure": {"cell": {"a": 6.962, "b": 7.325, "c": 7.59, "alpha": 99.57, "beta": 105.78, "gamma": 112.98}, "sites": [["K", "2i", 0.2935, 0.7174, 0.8108], ["Sn", "1a", 0, 0, 0], ["Si", "2i", 0.1517, 0.8361, 0.3708], ["Si", "2i", 0.3053, 0.1946, 0.7463], ["Si", "2i", 0.3147, 0.4995, 0.3166], ["O", "1h", 0.5, 0.5, 0.5], ["O", "2i", 0.1078, 0.2775, 0.1981], ["O", "2i", 0.1156, 0.2675, 0.6591], ["O", "2i", 0.1894, 0.9151, 0.1946], ["O", "2i", 0.2191, 0.6513, 0.4005], ["O", "2i", 0.2773, 0.1113, 0.9238], ["O", "2i", 0.2928, 0.0166, 0.5779], ["O", "2i", 0.449, 0.6038, 0.1835]], "relaxed_in": "r²SCAN", "starting_structure": "a guess, made by putting other elements into another crystal's structure, and relaxing or resizing it with learned potentials"}, "ground_state": {"method": "r²SCAN", "program": "dft", "energy_above_hull_meV_per_atom": 0, "magnetic_order": "none"}, "notes_on_the_results": {"notes": ["Where the asymmetry is near 1, Vzz's sign and axis say little."]}, "run_times": {"this_property": ["r²SCAN single point with electric field gradients (24 atoms, 150 k-points): 16 s on 16 vCPUs (Intel Xeon)."]}}